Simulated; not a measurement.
{"formula": "C5H5NOS", "space_group": "Pna2_1", "property": "relaxed structure and formation energy", "method": {"name": "r²SCAN+rVV10", "program": "dft", "known_error": "On molecular and organic crystals with hydrogen in our tests, none with a Hubbard U, it put 14 formation energies 0.1 eV per atom below their measured enthalpies, and made volumes 5% too small, on average. Its competing phases and elements may have used any of our builds. Put on one zero, their energies agreed within 0.13 meV per atom in nine of ten, but about one magnetic run in fifty ended in another state."}, "notes": ["The hull is built from a list of measured and predicted phases of these elements, in the same method. Most of those were relaxed by a learned potential and then loosely by DFT, which in a few left the potential's cell as it was.", "The formation energy leaves out zero-point energy, which matters with so much hydrogen.", "The cohesive energy is relative to free atoms, and not to free molecules.", "An organic compound can lie far above the hull and still keep, since its bonds change only over high barriers.", "The groups are judged by their atoms' distances, and leave out bonds to metals.", "A label such as C1 counts that element's sites, in the structure's order.", "The formation energy is relative to graphite, H₂ molecules, O₂ molecules, N₂ molecules and orthorhombic S₈.", "In a crystal of molecules, the gap in r²SCAN+rVV10 was typically 35 to 45% narrower than by G₀W₀ in our tests."], "caution": "Some of these results are doubtful; see the notes after them.", "values": {"formation_energy_eV_per_atom": -0.124, "energy_above_hull_meV_per_atom": 255, "cohesive_energy_eV_per_atom": 4.81, "band_gap_eV": 3.0, "gap_is_direct": false, "least_direct_gap_eV": 3.14, "density_g_per_cm3": 1.59, "volume_Å3_per_atom": 10.22, "magnetic_order": "none", "covalent_groups_of_non_metals_per_formula_unit": {"C5H5NOS": 1}, "dimensions_of_bonding": 0, "is_polar": true, "nearest_neighbours_Å": {"C–H": 1.08, "C–O": 1.23, "C–N": 1.31, "C–C": 1.39, "C–S": 1.71}, "neighbours": {"C1": "1 H at 1.10 Å, 1 O at 1.23 Å and 1 C at 1.44 Å (O–C–C 124°)", "C2": "3 H (2 at 1.09 and 1 at 1.10 Å) and 1 C at 1.49 Å", "C3": "2 C at 1.39 and 1.44 Å (128° apart) and 1 S at 1.73 Å", "C4": "1 N at 1.36 Å and 2 C at 1.39 and 1.49 Å", "C5": "1 H at 1.08 Å, 1 N at 1.31 Å and 1 S at 1.71 Å (N–C–S 116°)", "H1, H2, H3, H4 and H5": "1 C at 1.08 to 1.10 Å", "O": "1 C at 1.23 Å", "N": "2 C at 1.31 and 1.36 Å (111° apart)", "S": "2 C at 1.71 and 1.73 Å (89° apart)"}, "lowest_mixture_of_other_formulas": [{"formula": "C", "share_of_atoms": 0.372}, {"formula": "(NH4)2CO3·H2O", "space_group": "Pnma", "share_of_atoms": 0.218, "formation_energy_eV_per_atom": -0.855, "structure_is_from": "OQMD"}, {"formula": "(NH4)2S5", "space_group": "P2_1/c", "share_of_atoms": 0.192, "formation_energy_eV_per_atom": -0.3, "structure_is_from": "the Materials Project"}, {"formula": "(NH4)2S", "space_group": "Fm-3m", "share_of_atoms": 0.141, "formation_energy_eV_per_atom": -0.377, "structure_is_from": "OQMD"}, {"formula": "H2O", "space_group": "R-3", "share_of_atoms": 0.077, "formation_energy_eV_per_atom": -1.067, "structure_is_from": "the Materials Project"}], "energy_above_that_mixture_meV_per_atom": 255}, "measured": ["The calculation began from the structure of COD 2206559 (doi:10.1107/S1600536805023202).", "Measured: volume 11.30 Å³/atom (294 K, diffraction)."], "structure": {"cell": {"a": 22.378, "b": 3.713, "c": 6.397}, "sites": [["C", "4a", 0.0507, 0.2351, 0], ["C", "4a", 0.0987, 0.5122, 0.4336], ["C", "4a", 0.1119, 0.2367, 0.0692], ["C", "4a", 0.1342, 0.3554, 0.2598], ["C", "4a", 0.2178, 0.164, 0.1155], ["H", "4a", 0.019, 0.3725, 0.1051], ["H", "4a", 0.0608, 0.6689, 0.3765], ["H", "4a", 0.0811, 0.2998, 0.5353], ["H", "4a", 0.1271, 0.6852, 0.5288], ["H", "4a", 0.2353, 0.6017, 0.5958], ["O", "4a", 0.0336, 0.0919, 0.8379], ["N", "4a", 0.1943, 0.309, 0.2831], ["S", "4a", 0.1693, 0.0687, 0.9173]], "relaxed_in": "r²SCAN+rVV10", "before_relaxation": {"source": "a measured one from the Crystallography Open Database", "space_group": "Pna2_1", "cell": {"a": 22.574, "b": 3.927, "c": 6.626}, "sites": [["C", "4a", 0.0529, 0.2062, 0], ["C", "4a", 0.1012, 0.4662, 0.4214], ["C", "4a", 0.1135, 0.2045, 0.0702], ["C", "4a", 0.1353, 0.3179, 0.2495], ["C", "4a", 0.2181, 0.147, 0.1077], ["H", "4a", 0.0244, 0.3059, 0.0825], ["H", "4a", 0.0625, 0.5317, 0.3756], ["H", "4a", 0.0975, 0.2995, 0.5267], ["H", "4a", 0.1216, 0.6625, 0.4725], ["H", "4a", 0.2414, 0.6089, 0.5953], ["O", "4a", 0.0367, 0.0871, 0.8416], ["N", "4a", 0.1949, 0.2803, 0.2705], ["S", "4a", 0.1701, 0.0487, 0.9216]]}}, "notes_on_the_results": {"notes": ["DFT reaches this structure both by itself and after a learned potential has taken the relaxation's first steps. No distortion of lower symmetry was looked for, except any that an order of spins or orbitals brings, so the crystal may be unstable against one.", "Its volume ends 10% smaller than in the measured structure from which it began. The calculation leaves out thermal and zero-point expansion.", "The strongest bonds, judged by their lengths, form separate C₅H₅ONS groups, and the shortest contact between those is H–O at 2.31 Å. Between atoms other than H it is C–O at 3.12 Å.", "Learned potentials relaxed some other structures of this formula and put them higher, and DFT didn't calculate them, so one may still be lower.", "No moments survive from a start with parallel spins.", "The band gap is indirect, from Γ to a point near k = (0.5, 0.5, 0.04). The least direct gap lies at a point near k = (0, 0.15, 0). Here k is in the reciprocal axes of the conventional cell."]}, "run_times": {"relaxation_and_ground_state": ["The learned potential PET-MAD, first guess at the structure, which DFT may not use (52 atoms): 31 s on 4 vCPUs (AMD EPYC).", "r²SCAN+rVV10 single point, 2 runs (52 atoms, 18 k-points, spin-polarised): 17 to 18 s each on 16 vCPUs (AMD EPYC).", "r²SCAN+rVV10 relaxation, 5 runs (52 atoms): from 15 s (18 k-points, 4 steps) to 37 s (18 k-points, 15 steps) on 16 vCPUs, summing to 1.9 min.", "r²SCAN+rVV10 single point with band energies, 3 runs (52 atoms, 18 k-points): from 11 s (bands at 7 k-points) to 18 s (bands at 40 k-points) on 16 vCPUs (AMD EPYC), summing to 44 s.", "Together these used 53 vCPU-minutes."]}}